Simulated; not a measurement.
{"guest": "O", "face": "Pt(111)", "about": "O on the face and between the atoms under it. That bears on whether it gathers at the face of a growing film of Pt, or is buried in it.", "coverage": "1 O atom in the cell, or 2.1 on each nm²", "method": "Plane-wave PAW DFT in VASP 6.6.1, with its usual datasets at 450 eV. rev-vdW-DF2 made the structures, from the proposals of the learned potential PET-MAD. RPBE, BEEF-vdW and r²SCAN+rVV10 are single points on those, with all lengths scaled to each one's own lattice. The face is an ideal one, in a small cell with no other defect, and energies are electronic unless they say otherwise. The slab is Pt42, 11.4 Å thick with its lowest 14 atoms held, in a cell of 0.47 nm² by 24.9 Å. Its k-mesh is 3×3 for structures and 5×5 for energies, which are extrapolated from a Gaussian smearing of 0.2 eV, and have a dipole correction. The slab's runs have no spin, and each state was tested for a magnet from one start in rev-vdW-DF2. Against rev-vdW-DF2's, lengths are +1.0% in RPBE, +1.1% in BEEF-vdW, -0.4% in r²SCAN+rVV10. A depth is measured from the surface that a ball of radius 4 Å traces as it rolls over the film's nuclei. An atom is on the face where that is negative, shallow down to 2.15 Å, and deep from there to 4.3 Å.", "search": "PET-MAD relaxed 91 starts of the atom, on the face and under it, and found 6 minima that leave the other atoms on their sites. DFT relaxed the lowest few of each zone, and also started in up to three shallow holes where PET-MAD has no minimum. A zone's state is the lowest that ended there. Any structure in which whole planes of the film had slid was set aside, even if lower, since these values are for the unfaulted film. PET-MAD then tried 4 bands between near minima, and 48 pushes of the atom. A top is the highest saddle that DFT converged on the lowest route that was found between two states, and was followed down on both sides. A route may begin at any site on the face whose depth is less than −0.8 Å, since moves along the face are taken to be easier. A lower state or route may exist, and a hop this near the face needn't have the bulk's barrier. Last, as a test, each buried state with a film atom over 0.6 Å off its clean site was shaken at random, by about 0.08 Å an atom, and relaxed again. One such shake can miss an unstable state.", "known_errors": ["Our check against measurements, mostly quoted ones, had only lone atoms in pure metals, with no halogen and only two on a lattice site. It added the interstitials' zero-point energies. For the deepest H's energy against the enthalpy of solution in the bulk, in 14 cases (H), rev-vdW-DF2 was off by a mean 0.11 eV (24% of their mean size), and by 21% in the changes between them, which met our mark. The first figure is 42% in RPBE, 52% in BEEF-vdW and 23% in r²SCAN+rVV10. For the face's state against the deepest, beside the enthalpy of segregation, in 15 cases (C, S, Si and H), rev-vdW-DF2 was off by a mean 0.29 eV (23% of their mean size), and by 56% in the changes between them, which missed our mark. The first figure is 25% in RPBE, 25% in BEEF-vdW and 30% in r²SCAN+rVV10. Those on a lattice site were off by 0.70 eV (50%) and 0.75 eV (79%), against measurements that we had marked beforehand as weak.", "For the barriers against measured ones, most of which are of diffusion in the bulk and were set beside the inner hop's, in 15 cases (C, H, N and O), rev-vdW-DF2 was off by a mean 0.24 eV (18% of their mean size), and by 34% in the changes between them, which missed our mark. The first figure is 17% in RPBE, 19% in BEEF-vdW and 19% in r²SCAN+rVV10.", "In random samples, the differences between a case's states and tops moved by a mean 0.01 eV (1% of their mean size) and at most 0.10 eV, in 174 cases, with two more k-points each way in rev-vdW-DF2. Lone atoms' formation energies then moved by a mean 0.01 eV (1% of their mean size) and at most 0.14 eV, in 171 cases. The Bader charges' grid wasn't tested.", "Our DFT code, a second code with its own datasets, differed on the energies between states and tops by a mean 0.02 eV (1% of their mean size) and at most 0.14 eV, in 122 cases, and in r²SCAN+rVV10 by a mean 0.02 eV (1% of their mean size) and at most 0.15 eV, in 122 cases. It didn't repeat the formation energies.", "On lattice sites, a larger slab moved those differences in rev-vdW-DF2 by a mean 0.11 eV (13% of their mean size) and at most 0.53 eV, in 18 cases, and the formation energies by a mean 0.09 eV (5% of their mean size) and at most 0.59 eV, in 20 cases.", "Between the atoms, a larger slab moved those differences in rev-vdW-DF2 by a mean 0.08 eV (4% of their mean size) and at most 0.37 eV, in 9 cases, and the formation energies by a mean 0.05 eV (4% of their mean size) and at most 0.20 eV, in 9 cases.", "With three times the starts, on the same potential, 1 of 119 states and 1 of 15 tops were new or over 0.05 eV lower."], "states": {"on the face": {"formation_energy_eV": {"from": "H2O less H2, in the gas", "rev-vdW-DF2": 1.07, "RPBE": 1.43, "BEEF-vdW": 1.26, "r²SCAN+rVV10": 1.07, "range": "0.36 eV, 30% of their mean size", "signs": "agree"}, "in_rev-vdW-DF2": {"depth_Å": -1.48, "height_over_the_clean_face's_outermost_atoms_Å": 1.19, "nearest_neighbours_Å": {"Pt": [2.05, 2.05, 2.05]}, "bader_charge_e": -0.66, "largest_move_of_a_film_atom_Å": 0.1, "strain_energy_of_the_film_without_its_guests_on_the_structures_mesh_eV": 0.19, "wavenumbers_cm-1": "366 369 425", "it_and_its_neighbours_Å": "O 0.00 0.00 1.19; Pt 1.11 1.29 0.05; Pt 0.56 -1.61 0.05; Pt -1.67 0.31 0.05"}}, "shallow": {"formation_energy_eV": {"from": "H2O less H2, in the gas", "rev-vdW-DF2": 3.71, "RPBE": 4.07, "BEEF-vdW": 3.72, "r²SCAN+rVV10": 3.76, "range": "0.36 eV, 9% of their mean size", "signs": "agree"}, "energy_over_that_on_the_face_eV": {"rev-vdW-DF2": 2.64, "RPBE": 2.64, "BEEF-vdW": 2.47, "r²SCAN+rVV10": 2.7, "range": "0.23 eV, 9% of their mean size", "signs": "agree"}, "in_rev-vdW-DF2": {"depth_Å": 1.8, "height_over_the_clean_face's_outermost_atoms_Å": -1.45, "nearest_neighbours_Å": {"Pt": [2.02, 2.02, 2.02, 2.06]}, "bader_charge_e": -0.67, "largest_move_of_a_film_atom_Å": 0.61, "strain_energy_of_the_film_without_its_guests_on_the_structures_mesh_eV": 1.5, "wavenumbers_cm-1": "393 476 479", "it_and_its_neighbours_Å": "O 0.00 0.00 -1.45; Pt 1.18 1.39 -2.32; Pt -1.79 0.33 -2.32; Pt 0.61 -1.72 -2.32; Pt 0.00 0.00 0.61"}}, "deep": {"formation_energy_eV": {"from": "H2O less H2, in the gas", "rev-vdW-DF2": 3.74, "RPBE": 4.06, "BEEF-vdW": 3.75, "r²SCAN+rVV10": 3.72, "range": "0.34 eV, 9% of their mean size", "signs": "agree"}, "energy_over_that_on_the_face_eV": {"rev-vdW-DF2": 2.67, "RPBE": 2.63, "BEEF-vdW": 2.49, "r²SCAN+rVV10": 2.66, "range": "0.18 eV, 7% of their mean size", "signs": "agree"}, "in_rev-vdW-DF2": {"depth_Å": 2.62, "height_over_the_clean_face's_outermost_atoms_Å": -2.77, "nearest_neighbours_Å": {"Pt": [2.0, 2.0, 2.0, 2.03]}, "bader_charge_e": -0.71, "largest_move_of_a_film_atom_Å": 0.35, "strain_energy_of_the_film_without_its_guests_on_the_structures_mesh_eV": 1.7, "wavenumbers_cm-1": "492 515 517", "it_and_its_neighbours_Å": "O 0.00 0.00 -2.77; Pt -0.63 1.76 -2.07; Pt 1.84 -0.35 -2.08; Pt -1.22 -1.43 -2.09; Pt 0.00 0.00 -4.80"}}}, "barriers": {"rates": "By transition-state theory for one atom, at kT/h over the highest in free energy of the top and the two states, with no tunnelling or count of equivalent paths. Only that atom vibrates, harmonically and as in rev-vdW-DF2, with modes under 50 cm⁻¹ raised to that. At a top it has the two modes across its own motion.", "°C": [200, 300, 400], "from the face to the shallow state": {"route": "PET-MAD's route has 1 saddle.", "inward": {"barrier_eV": {"rev-vdW-DF2": 3.39, "RPBE": 3.37, "BEEF-vdW": 3.12, "r²SCAN+rVV10": 3.55, "range": "0.43 eV, 13% of their mean size"}, "rev-vdW-DF2_zero_point_change_to_the_top_eV": -0.02, "rev-vdW-DF2_prefactor_at_300_°C_per_s": "6.9e+12", "log10_rate_constant_per_s": {"rev-vdW-DF2": [-23.1, -16.8, -12.4], "RPBE": [-22.9, -16.6, -12.2], "BEEF-vdW": [-20.2, -14.4, -10.3], "r²SCAN+rVV10": [-24.8, -18.2, -13.6], "range": [4.6, 3.8, 3.3]}}, "outward": {"barrier_eV": {"rev-vdW-DF2": 0.75, "RPBE": 0.72, "BEEF-vdW": 0.65, "r²SCAN+rVV10": 0.86, "range": "0.21 eV, 28% of their mean size"}, "rev-vdW-DF2_zero_point_change_to_the_top_eV": -0.03, "rev-vdW-DF2_prefactor_at_300_°C_per_s": "8.9e+12", "log10_rate_constant_per_s": {"rev-vdW-DF2": [5.2, 6.6, 7.6], "RPBE": [5.5, 6.9, 7.8], "BEEF-vdW": [6.3, 7.5, 8.4], "r²SCAN+rVV10": [4.1, 5.7, 6.8], "range": [2.2, 1.8, 1.6]}}, "top_in_rev-vdW-DF2": {"depth_Å": 1.03, "height_over_the_clean_face's_outermost_atoms_Å": -0.88, "nearest_neighbours_Å": {"Pt": [1.95, 2.1, 2.1]}, "bader_charge_e": -0.69, "largest_move_of_a_film_atom_Å": 0.91, "strain_energy_of_the_film_without_its_guests_on_the_structures_mesh_eV": 1.62, "wavenumbers_cm-1": "348 485", "it_and_its_neighbours_Å": "O 0.00 0.00 -0.88; Pt 0.52 0.72 0.85; Pt -1.33 0.77 -2.31; Pt 0.94 -1.16 -2.36"}, "minima_on_its_two_sides_in_rev-vdW-DF2": {"outer": {"is": "on the face", "depth_Å": -1.48, "eV_against_the_top_on_the_structures_mesh": -3.41}, "inner": {"is": "shallow", "depth_Å": 1.8, "eV_against_the_top_on_the_structures_mesh": -0.73}}}, "from the shallow state to the deep state": "Unknown, which doesn't show that it's high. The search hadn't ended after 170 DFT calculations."}, "run_times": ["rev-vdW-DF2 single points on a crystal at several volumes in VASP (1 atoms): 353 s on 16 vCPUs (Intel Xeon).", "RPBE single points on a crystal at several volumes in VASP (1 atoms): 21 s on 16 vCPUs (AMD EPYC).", "BEEF-vdW single points on a crystal at several volumes in VASP (1 atoms): 467 s on 16 vCPUs (AMD EPYC).", "r²SCAN+rVV10 single points on a crystal at several volumes in VASP (1 atoms): 132 s on 16 vCPUs (AMD EPYC).", "a search with the learned potential PET-MAD, 5 runs (42 to 43 atoms): 22 to 1,018 s each on 16 vCPUs (AMD EPYC).", "rev-vdW-DF2 relaxation of a slab in VASP, with the learned potential PET-MAD choosing the steps, 8 runs (42 to 43 atoms): 275 to 1,362 s each on 16 vCPUs (AMD EPYC, Intel Xeon).", "rev-vdW-DF2 single point on a slab in VASP, with Bader's charges by critic2, 6 runs (42 to 43 atoms): 383 to 629 s each on 16 vCPUs (AMD EPYC, Intel Xeon).", "RPBE, BEEF-vdW and r²SCAN+rVV10 single points on a slab in VASP, 5 runs (42 to 43 atoms): 1,888 to 3,389 s each on 16 vCPUs (AMD EPYC).", "rev-vdW-DF2 test for spin in VASP (42 atoms): 726 s on 16 vCPUs (Intel Xeon).", "rev-vdW-DF2 test for spin, force constants of a guest, and single point without it in VASP, 4 runs (43 atoms): 1,403 to 5,340 s each on 16 vCPUs (AMD EPYC).", "rev-vdW-DF2 search for a saddle in VASP, with the learned potential PET-MAD choosing the steps (43 atoms): 953 s on 16 vCPUs (Intel Xeon).", "rev-vdW-DF2 relaxations from a saddle's two sides in VASP, with the learned potential PET-MAD choosing the steps (43 atoms): 2,321 s on 16 vCPUs (Intel Xeon).", "rev-vdW-DF2 band between two minima in VASP, with the learned potential PET-MAD choosing the steps (43 atoms): 11,674 s on 32 vCPUs (Intel Xeon).", "rev-vdW-DF2 relaxation of a molecule, and its single points in four functionals, in VASP, 2 runs (2 to 3 atoms): 132 to 209 s each on 16 vCPUs (AMD EPYC)."]}